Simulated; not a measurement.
{"formula": "CuCo3Sn2S8", "space_group": "Imm2", "property": "lattice thermal conductivity", "of": {"temperature_K": 300}, "method": {"name": "the phonons' Boltzmann equation with three-phonon, four-phonon and isotope scattering but none by electrons or spins, and wave-like tunnelling between branches, on forces from r²SCAN", "program": "The DFT code, phono3py 4.13 and FourPhonon 1.3, with our own scripts for the force constants", "known_error": "In our test on six metals, against the lattice's part in published calculations that have the electrons' scattering, three came within 15% and three were about 2 to 4 times too high, and four carbides and nitrides that we checked for their high values were 4 to 9 times too high."}, "notes": ["The crystal is taken as perfectly ordered, and any mixing of its elements on one kind of site, as in a solid solution, would usually lower the conductivity, and greatly if their masses differ widely.", "The conductivity is a mean over directions, for the perfect lattice as it is at 0 K, whether or not that survives to this temperature.", "The force constants were fitted to the forces in 98 randomly displaced supercells, without the long-range forces of Born charges, which need a gap.", "The forces are those of the ferromagnetic state that was calculated, at 0 K. Heat that the spins carry is left out, and so is their scattering of phonons. That scattering would lower the lattice's part, above all where the spins are disordered.", "In r²SCAN the crystal has no gap, or one of under 0.1 eV. Heat that electrons carry, which is most of a good metal's, is left out, and so is their scattering of phonons. In our test, InAs, InSb and black phosphorus, whose calculated gaps are under 0.1 eV, came within 13% of their measured conductivities. Cu, TiC and θ-TaN came within 15% of the lattice's part in published calculations that have that scattering, but W was 4 times as high. Al was about 2 to 3.5 times as high as published even without it. TiN, HfN, TaC and NbC, which were checked for their high values, were 4 to 9 times as high as published lattice parts.", "The strongest bonds set the cubic forces' share, which says little of a loosely held atom.", "The carriers' medians are weighted by the heat that each mode carries, and that of the free path needn't be the product of the other two. These medians follow whichever modes still carry the heat, so more scattering can raise them.", "Branches are counted from the lowest at each wavevector.", "The phonons' mesh has 630 wavevectors, and a listed mode's share of the heat is that of all its equivalent wavevectors together. The modes nearest Γ also stand for the longer waves that the mesh misses, so their shares, and those of the lowest frequencies, depend on the mesh.", "Tunnelling between branches is in the conductivity, and is left out of the shares of the heat and of the medians.", "The heat capacity and the diffusivity too are the vibrations' alone.", "The supercells' electrons are smeared by 0.2 eV, which weakens any anomaly that comes from the Fermi surface.", "Wavevectors q are in the reciprocal axes of the conventional cell.", "The values leave out spin–orbit coupling.", "The remaining notes are on the crystal's structure and ground state.", "r²SCAN can give a metal moments that are too large, or that the real one lacks, and can choose the wrong order."], "caution": "The crystal's structure or ground state is in some doubt; see the notes after the results.", "values": {"conductivity_W_per_m_K": 7.1, "conductivity_by_axis_W_per_m_K": {"a": 6.8, "b": 7.0, "c": 7.5}, "isotopically_pure_conductivity_W_per_m_K": 7.2, "conductivity_in_100_nm_grains_W_per_m_K": 3.3, "conductivity_by_axis_within_one_100_nm_grain_W_per_m_K": {"a": 3.4, "b": 3.5, "c": 3.0}, "frequency_below_which_heat_is_carried_in_100_nm_grains_cm-1": {"50%": 61, "90%": 161}, "percent_of_heat_by_the_lowest_three_branches_in_100_nm_grains": 75, "lattice_thermal_diffusivity_mm2_per_s": 3.4, "isochoric_heat_capacity_MJ_per_m3_K": 2.08, "heat_carriers": {"median_free_path_nm": 120, "median_speed_km_per_s": 3.0, "median_lifetime_ps": 36, "percent_of_heat_capacity_that_carries_half_the_heat": 0.38}, "frequency_below_which_heat_is_carried_cm-1": {"50%": 46, "90%": 99}, "percent_of_heat_by_frequency_cm-1": {"0 to 20": 6, "20 to 40": 36, "40 to 60": 31, "60 to 80": 15, "80 to 100": 3, "100 to 120": 2, "120 to 140": 2, "140 to 160": 1, "over 160": 5}, "percent_of_heat_by_branch": {"1": 27, "2": 39, "3": 23, "4": 1, "5": 1, "6": 1, "7 to 42": 9}, "modes_that_carry_the_most_heat": [{"branch": 2, "at": "q = (1/9, 0, 0)", "equivalent_wavevectors": 2, "frequency_cm-1": 18, "speed_km_per_s": 3.4, "lifetime_ps": 270, "percent_of_heat": 3.6}, {"branch": 3, "at": "q = (1/9, 0, 1/5)", "equivalent_wavevectors": 4, "frequency_cm-1": 48, "speed_km_per_s": 5.4, "lifetime_ps": 49, "percent_of_heat": 3.4}, {"branch": 1, "at": "q = (0, 0, 1/5)", "equivalent_wavevectors": 2, "frequency_cm-1": 23, "speed_km_per_s": 3.2, "lifetime_ps": 210, "percent_of_heat": 3.4}, {"branch": 3, "at": "q = (0, 0, 1/5)", "equivalent_wavevectors": 2, "frequency_cm-1": 36, "speed_km_per_s": 5.3, "lifetime_ps": 77, "percent_of_heat": 3.4}, {"branch": 2, "at": "q = (0, 1/7, 0)", "equivalent_wavevectors": 2, "frequency_cm-1": 22, "speed_km_per_s": 3.4, "lifetime_ps": 190, "percent_of_heat": 3.3}, {"branch": 2, "at": "q = (0, 0, 1/5)", "equivalent_wavevectors": 2, "frequency_cm-1": 23, "speed_km_per_s": 3.4, "lifetime_ps": 180, "percent_of_heat": 3.3}, {"branch": 2, "at": "q = (1/9, 1/7, 1/5)", "equivalent_wavevectors": 8, "frequency_cm-1": 36, "speed_km_per_s": 3.2, "lifetime_ps": 60, "percent_of_heat": 2.8}, {"branch": 3, "at": "q = (0, 1/7, 1/5)", "equivalent_wavevectors": 4, "frequency_cm-1": 54, "speed_km_per_s": 5.4, "lifetime_ps": 36, "percent_of_heat": 2.6}], "heat_capacity_weighted_anharmonic_linewidth_percent_of_frequency": 1.4, "cubic_forces_at_classical_thermal_displacements_percent_of_harmonic": 17, "four_phonon_percent_of_heat_carrying_phonons_scattering": 4, "tunnelling_percent_of_conductivity": 3}, "structure": {"cell": {"a": 6.995, "b": 7.194, "c": 9.905}, "sites": [["Cu", "2a", 0, 0, 0], ["Co", "2b", 0, 0.5, 0.2699], ["Co", "4c", 0.2516, 0, 0.3838], ["Sn", "4d", 0, 0.2505, 0.6343], ["S", "4c", 0.2461, 0, 0.1515], ["S", "4c", 0.2556, 0, 0.6165], ["S", "4d", 0, 0.2155, 0.3788], ["S", "4d", 0, 0.2817, 0.8869]], "relaxed_in": "r²SCAN", "starting_structure": "a calculated one from the Materials Project"}, "ground_state": {"method": "r²SCAN", "program": "dft", "energy_above_hull_meV_per_atom": 38, "magnetic_order": "ferromagnetic", "kind_of_order_is_decided_in_this_method": false}, "notes_on_the_results": {"notes": ["The conductivity would be 5% higher without four-phonon scattering, and unchanged in the relaxation-time approximation.", "Our own correction for the longest sound waves, which phono3py's mesh samples poorly, gives 18% of the conductivity.", "The grains' walls are taken to scatter every phonon. The conductivity in grains includes 0.19 W/(m K) of tunnelling, which was calculated again with the walls' scattering added to the modes' widths. The values by axis within one grain include tunnelling.", "By the fitted force constants, the lowest optical mode at Γ is 79 cm⁻¹, moving the atoms mostly along a, with 82% of its kinetic energy on Sn and 15% on S; and the lowest mode of the waves that double the cell, at q = (1/2, 0, 1/2), is 57 cm⁻¹, moving the atoms mostly along b, with 64% of its kinetic energy on Sn and 24% on S. A mode can be low because its atoms are heavy, so these shares needn't show which atom is held most loosely.", "A separate calculation of its harmonic spectrum, by frozen waves, found no imaginary mode at its own wavevectors.", "The remaining notes are on the crystal's structure and ground state.", "The magnetic order is undecided, since the lowest states are too close to rank with confidence.", "The ground state's bands, in r²SCAN, touch or overlap only slightly, and that functional can close a real gap."]}, "run_times": {"this_property": ["Drawing of randomly displaced supercells: 2 s on 4 vCPUs (AMD EPYC).", "r²SCAN single point, 104 runs (spin-polarised): from 24 s (42 atoms, 24 k-points) to 9.5 min (70 atoms, 50 k-points) on 16 vCPUs, summing to 4.2 h.", "phono3py and FourPhonon, phonon Boltzmann transport with three-phonon scattering and randomly sampled four-phonon processes, after a fit of force constants to given forces (14 atoms, 630 three-phonon q-points): 5.0 min on 16 vCPUs (AMD EPYC).", "Together these used 68 vCPU-hours."]}}